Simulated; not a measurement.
{"formula": "Pt3Ge2", "space_group": "Pnma", "property": "surface energy and work function", "of": {"face": "(1 0 0)", "terminations": ["2 Pt, with Ge at 1.01 Å beneath it as cut", "Pt, with Ge at 0.37 Å beneath it as cut"]}, "method": {"name": "r²SCAN on a slab", "program": "dft", "known_error": "In our r²SCAN tests, work functions were 0.2 eV too low on average and up to 0.7 (37 faces of 16 crystals), and five elements' mean surface energies within 21% of measurement; compounds' are untested."}, "notes": ["The surface stress is rough: in our test on one face of a metal, it went from 0.8 to 1.9 N/m with the mesh and the thickness.", "The cut breaks 19.1 Pt–Ge (2.57 to 2.68 Å) and 15.3 Pt–Pt (2.80 to 2.82 Å) bonds per nm², for the two new faces together.", "The slab's two sides differ, so its energy and stress are their means, and any pair of numbers is in the order of the terminations.", "The slab is bare and stoichiometric. A learned potential (PET-OMat) chose its cut and starting positions, from which r²SCAN relaxed it, with its middle held. A reconstruction may have been missed, and no other thickness was tried.", "The values leave out spin–orbit coupling."], "values": {"mean_surface_energy_J_per_m2": 1.36, "work_function_eV": [4.96, 5.0], "mean_tensile_surface_stress_averaged_over_directions_N_per_m": 1.3, "outer_atoms_move_out_from_slab_middle_A": [{"Pt": -0.22}, {"Pt": -0.12}]}, "structure": {"cell": {"a": 12.304, "b": 7.576, "c": 6.913}, "sites": [["Pt", "4c", 0.2152, 0.25, 0.1515], ["Pt", "4c", 0.2169, 0.25, 0.5936], ["Pt", "8d", 0.0889, 0.5593, 0.1272], ["Pt", "8d", 0.0911, 0.5583, 0.6241], ["Ge", "4c", 0.0063, 0.25, 0.1271], ["Ge", "4c", 0.0088, 0.25, 0.6216], ["Ge", "8d", 0.2462, 0.0243, 0.8744]], "relaxed_in": "r²SCAN", "starting_structure": "a measured one from the Crystallography Open Database", "slab": {"atoms": 40, "thickness_A": 12.3, "surface_cell": {"a": 6.91, "b": 7.58, "gamma": 90.0}}}, "ground_state": {"method": "r²SCAN", "program": "dft", "energy_above_hull_meV_per_atom": 5, "magnetic_order": "none"}, "run_times": {"this_property": ["The learned potential PET-OMat, first guess at the structure, which DFT may not use (40 atoms): 11 s on 4 vCPUs (AMD EPYC).", "The learned potential PET-OMat, screening and relaxations of candidate slabs, 4 runs: from 96 s (at most 112 atoms, 1 face) to 4.2 min (at most 121 atoms, 6 faces) on 16 vCPUs, summing to 13 min.", "r²SCAN relaxation in a fixed cell (80 atoms, 15 k-points, cell with vacuum, 4 steps): 64 s on 16 vCPUs (AMD EPYC).", "r²SCAN single point (80 atoms, 40 k-points, cell with vacuum): 3.2 min on 16 vCPUs (Intel Xeon).", "r²SCAN single point (40 atoms, 400 k-points): 5 s on one H100 GPU.", "r²SCAN relaxation in a fixed cell, 2 runs (cell with vacuum): 77 s (40 atoms, 30 k-points, 5 steps) and 2.3 min (80 atoms, 18 k-points, 7 steps) on 16 vCPUs (AMD EPYC).", "r²SCAN single point, 4 runs: from 65 s (40 atoms, 360 k-points) to 1.8 min (80 atoms, 40 k-points, cell with vacuum) on 16 vCPUs (AMD EPYC), summing to 5.7 min.", "Together these used 7.0 vCPU-hours and 5 s of an H100.", "These runs were for 3 cuts of its faces together."]}}